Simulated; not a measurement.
{"formula": "BaAu2Bi2", "space_group": "P4/nmm", "property": "orbital make-up of the electronic states", "method": {"name": "r²SCAN+rVV10, with Löwdin's projections of the states", "program": "our DFT code", "known_error": "In our tests on 61 crystals, our DFT code and VASP agreed within 0.05 eV on a centre and 1 point on a share nine times in ten, but another choice of orbitals often changes a share by 10 to 60% of itself, and typically moves a centre by 0.1 eV, or by 0.3 for an early metal's d and 0.7 for a metal's p."}, "notes": ["Our DFT code projects the states on free atoms' orbitals, made orthogonal by Löwdin's method, and our own script averages over energy, so counts and shares are approximate.", "A shell's centre is the mean energy of the middle 80% of its filled states, over all its element's atoms, and its marks are the means around their 10% and 90% points. Its count includes its share of the bonds, so a formally empty shell has one too.", "Energies are from the Fermi level, and states are counted down to −12 eV, or −17 for Ba 5p, Bi 6s and Bi 6p. A shell may have gaps between its marks, so its centre is a mean and needn't be a level. Weight in a distant band can pull a mark far out, and the centre too.", "Densities of states are of both spins, and are converged to about 5%, except beside narrow peaks and in dips. Those at the Fermi level are averaged over about 0.1 eV, so beside a steep edge they take in its tail.", "The rest of the states lies in shells that aren't named, such as most elements' outer s, or in no orbital, as between the atoms. Most metals' empty p shells aren't projected on, so their neighbours' counts and shares take in part of that weight.", "The empty d shell of Ba is projected on for the shares, and not for the counts.", "The d shell of Ba is wide enough to take in part of the neighbours' states, so its weight at the Fermi level can be too high.", "These states are calculated without spin–orbit coupling, which would split Au 5d, Ba 5p and Bi 6p."], "values": {"filled_shells": {"Ba 5p": {"electrons_per_atom": 6.0, "centre_eV": -14.13, "lower_mark_eV": -14.2, "upper_mark_eV": -13.8}, "Au 5d": {"electrons_per_atom": 9.7, "centre_eV": -4.71, "lower_mark_eV": -5.6, "upper_mark_eV": -3.4}, "Bi 6s": {"electrons_per_atom": 1.9, "centre_eV": -11.17, "lower_mark_eV": -12.3, "upper_mark_eV": -5.1}, "Bi 6p": {"electrons_per_atom": 3.8, "centre_eV": -3.1, "lower_mark_eV": -6.0, "upper_mark_eV": -0.6}}, "states_at_the_fermi_level_per_eV_per_atom": 0.39, "mean_states_per_eV_per_atom_in_ranges_from_the_fermi_level": {"−1.5 to 0 eV": 0.45, "−0.3 to 0 eV": 0.39, "0 to 0.3 eV": 0.35, "0 to 1.5 eV": 0.35}, "shares_at_the_fermi_level_percent": {"Bi 6p": 59, "Ba 5d": 16, "Au 5d": 13, "Bi 6s": 2, "the rest": 10}, "states_at_the_fermi_level_per_eV_per_atom_of_its_element": {"Ba 5d": 0.3, "Au 5d": 0.13, "Bi 6s": 0.02, "Bi 6p": 0.57}}, "structure": {"origin_choice": 2, "cell": {"a": 5.019, "c": 11.336}, "sites": [["Ba", "2c", 0.25, 0.25, 0.2343], ["Au", "2a", 0.75, 0.25, 0], ["Au", "2c", 0.25, 0.25, 0.6313], ["Bi", "2b", 0.75, 0.25, 0.5], ["Bi", "2c", 0.25, 0.25, 0.8753]], "relaxed_in": "r²SCAN+rVV10", "starting_structure": "a calculated one from the Open Quantum Materials Database"}, "ground_state": {"method": "r²SCAN+rVV10", "program": "our DFT code", "energy_above_hull_meV_per_atom": 12, "magnetic_order": "none"}, "notes_on_the_results": {"notes": ["Within 1.5 eV of the Fermi level the density of states, per eV and atom and averaged over about 0.1 eV, is highest (0.72) at +1.45 eV. Within 1.5 eV of the Fermi level it is lowest (0.20) at +0.45 eV.", "The remaining notes are on the crystal's structure and ground state.", "The crystal lies 12 meV per atom above another structure of this formula, one built by analogy in space group P2_1/m."]}, "run_times": {"this_property": ["Our DFT code, r²SCAN+rVV10 single point with density of states, 2 runs (10 atoms, 147 k-points, 1,014-point k-mesh for the density of states): 15 to 20 s each on 16 vCPUs (AMD EPYC).", "Of these, the runs added for the analysis of the shells (methods run: r²SCAN+rVV10) used 5.3 vCPU-minutes.", "Of these, the runs added for the analysis of the Fermi level (methods run: r²SCAN+rVV10) used 4.0 vCPU-minutes.", "A calculation may also rest on runs that weren't added for it."]}}